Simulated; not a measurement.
{"formula": "LaY5Al6", "space_group": "Immm", "property": "Bader charges", "method": {"name": "r²SCAN, with Bader's analysis of the density", "program": "our DFT code", "known_error": "In our tests on over 100 crystals, our DFT code's and VASP's mean charges of an element differed by 0.01 e in the median, and by about 0.3 e at most, in perchlorates, where our DFT code's match a calculation with all the electrons."}, "notes": ["A Bader charge is not an oxidation state: in a salt it's usually smaller, and in an alloy it also counts how the atoms share the space.", "Our own script averages the atoms' charges, and gives any maximum of the density on a bond between two like atoms of a non-metal or metalloid to those atoms.", "Electrons between the atoms, as in an electride, count as an atom's unless the density has a maximum there."], "structure": {"cell": {"a": 5.166, "b": 7.207, "c": 15.497}, "sites": [["La", "2a", 0, 0, 0], ["Y", "2d", 0.5, 0, 0.5], ["Y", "4i", 0, 0, 0.3302], ["Y", "4j", 0.5, 0, 0.1599], ["Al", "4h", 0, 0.2279, 0.5], ["Al", "8l", 0, 0.2608, 0.1717]], "relaxed_in": "r²SCAN", "starting_structure": "a calculated one from the Alexandria database"}, "values": {"mean_charges_e": {"La": 0.96, "Y": 1.36, "Al": -1.29}, "mean_basin_volumes_Å3": {"La": 24.8, "Y": 17.8, "Al": 29.1}}, "ground_state": {"method": "r²SCAN", "program": "our DFT code", "energy_above_hull_meV_per_atom": 54, "magnetic_order": "none"}, "run_times": {"this_property": ["Our DFT code, r²SCAN single point with Bader charges (12 atoms, 320 k-points): 10 s on 16 vCPUs (AMD EPYC)."]}}